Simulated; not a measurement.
{"formula": "Ca2RhCuGa", "space_group": "Imm2", "property": "relaxed structure and formation energy", "method": {"name": "r²SCAN", "program": "dft", "known_error": "On alloys and other crystals with few anions or none in our tests, it missed measured formation enthalpies by 0.05 eV per atom and volumes by 1.5% on average. Its competing phases and elements may have used one too. Put on one zero, their energies agreed within 0.13 meV per atom in nine of ten, but about one magnetic run in fifty ended in another state."}, "notes": ["A learned potential took the relaxation's first steps, and DFT finished it. No distortion of lower symmetry was looked for, except any that an order of spins or orbitals brings, so the crystal may be unstable against one.", "The hull is built from a list of measured and predicted phases of these elements, in the same method. Most of those were relaxed by a learned potential and then loosely by DFT, which in a few left the potential's cell as it was.", "In our tests the cohesive energies of 22 transition metals missed by 0.4 eV per atom on average, and a compound carries its elements' errors in proportion.", "The states at the Fermi level are averaged over about 0.1 eV.", "The formation energy is relative to fcc Ca, fcc Rh, fcc Cu and α-Ga.", "Our list of phases has no other structure of this formula, so none was compared."], "structure": {"cell": {"a": 4.177, "b": 9.024, "c": 5.445}, "sites": [["Ca", "4d", 0, 0.305, 0], ["Rh", "2a", 0, 0, 0.253], ["Cu", "2a", 0, 0, 0.7477], ["Ga", "2b", 0, 0.5, 0.5088]], "relaxed_in": "r²SCAN", "before_relaxation": {"source": "a calculated one from the Open Quantum Materials Database", "space_group": "Imm2", "cell": {"a": 4.228, "b": 8.98, "c": 5.483}, "sites": [["Ca", "4d", 0, 0.3039, 0], ["Rh", "2a", 0, 0, 0.254], ["Cu", "2a", 0, 0, 0.7445], ["Ga", "2b", 0, 0.5, 0.5072]]}}, "values": {"formation_energy_eV_per_atom": -0.492, "energy_above_hull_meV_per_atom": 7, "cohesive_energy_eV_per_atom": 3.76, "band_gap_eV": 0.0, "states_at_fermi_level_per_eV_per_atom": 0.46, "unenhanced_sommerfeld_coefficient_mJ_per_K2_per_mol_of_atoms": 1.09, "density_g_per_cm3": 5.12, "volume_Å3_per_atom": 20.52, "magnetic_order": "none", "dimensions_of_bonding": 3, "is_polar": true, "nearest_neighbours_Å": {"Rh–Ga": 2.48, "Cu–Ga": 2.53, "Ca–Rh": 3.04}, "neighbours": {"Ca": "3 Rh (2 at 3.04 and 1 at 3.08 Å), 3 Cu (2 at 3.05 and 1 at 3.08 Å), 4 Ga (1 at 3.20, 1 at 3.28 and 2 at 3.46 Å) and 5 Ca (1 at 3.52 and 4 at 3.57 Å)", "Rh": "2 Ga at 2.48 Å, 2 Cu at 2.69 and 2.75 Å and 6 Ca (4 at 3.04 and 2 at 3.08 Å)", "Cu": "2 Ga at 2.53 Å, 2 Rh at 2.69 and 2.75 Å and 6 Ca (4 at 3.05 and 2 at 3.08 Å)", "Ga": "2 Rh at 2.48 Å, 2 Cu at 2.53 Å and 8 Ca (2 at 3.20, 2 at 3.28 and 4 at 3.46 Å) [icosahedron]"}, "lowest_mixture_of_other_formulas": [{"formula": "Ca3Rh2Ga2", "space_group": "Pbcm", "share_of_atoms": 0.7, "formation_energy_eV_per_atom": -0.666, "structure_is_from": "Alexandria"}, {"formula": "CaCu5", "space_group": "P6/mmm", "share_of_atoms": 0.15, "formation_energy_eV_per_atom": -0.115, "structure_is_from": "the Materials Project"}, {"formula": "CaCu", "space_group": "P2_1/m", "share_of_atoms": 0.15, "formation_energy_eV_per_atom": -0.108, "structure_is_from": "the Materials Project"}], "energy_above_that_mixture_meV_per_atom": 7}, "notes_on_the_results": {"notes": ["No lower state came from starting with parallel or opposed spins."]}, "run_times": {"relaxation_and_ground_state": ["The learned potential PET-MAD, first guess at the structure, which DFT may not use (5 atoms): 9 s on 4 vCPUs (AMD EPYC).", "r²SCAN single point, 10 runs: from 9 s (5 atoms, 300 k-points, light settings) to 35 s (10 atoms, 150 k-points, spin-polarised, light settings) on 4 vCPUs (AMD EPYC), summing to 2.5 min.", "r²SCAN single point, 3 runs (10 atoms, spin-polarised, light settings): from 19 s to 25 s (both of those: 240 k-points) on 16 vCPUs (AMD EPYC), summing to 64 s.", "r²SCAN relaxation (5 atoms, 432 k-points, 5 steps): 22 s on 4 vCPUs (AMD EPYC).", "r²SCAN relaxation (5 atoms, 864 k-points, 4 steps): 13 s on 16 vCPUs (AMD EPYC).", "r²SCAN single point with band energies (5 atoms, 480 k-points, bands at 313 k-points): 33 s on 4 vCPUs (AMD EPYC).", "Together these used 35 vCPU-minutes."]}}